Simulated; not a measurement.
{"material": "V on 6H-SiC(0001)", "family": "contacts to silicon carbide", "design": {"semiconductor": "6H-SiC", "face": "(0001)", "contact": "V"}, "name": "V on 6H-SiC(0001)", "semiconductor": "6H-SiC", "semiconductor_face": "(0001)", "contact": "V", "contact_structure": "bcc", "contact_space_group": "Im-3m", "spin": "none, so any magnetic order is left out", "terminating_element": null, "segregated_element": null, "method": "Periodic cells of alternating semiconductor and contact, each with two interfaces and its own orientation of the contact, which takes the strain. The learned potential PET-MAD chose each cell's endings and arrangement. Our DFT code then relaxed all but the semiconductor's middle in r²SCAN (PAW, 480 eV). A barrier joins r²SCAN's Fermi level to the bulk's HSE06 band edges through the electrostatic potential in that middle, with spin–orbit coupling in the valence edge. It is the named face's, and the interface energy is the mean of that face's and the opposite one's. The interface energy is against the bulk semiconductor and the strained contact, whose strain energy is the learned potential's, at the chemical potentials given, and against the pure element for any added atoms. A relaxation has settled once its forces are under 0.12 eV/Å and the next step promises under 0.03 eV, or once they are under 0.35 eV/Å and two steps have gained under 0.03 eV.", "check_against_measurements": {"summary": "This method failed its comparison with measurements on such contacts. Against 8 published barriers of cleanly laid or reacted contacts on bare 6H-SiC, it was 0.39 eV off (root mean square), and 0.18 eV too high on average. Seven more, on oxygen-covered 3C-SiC, were 0.71 eV too low. Over all 15, the difference between two contacts was 0.51 eV off, which is worse than the 0.41 eV of predicting none, and had the right sign in only 12 of 23 pairs that differ by 0.2 eV or more. Most compounds, and interface energies, are unchecked. The calculated gaps are 0.11 to 0.14 eV under the measured ones in Hara's thesis (Kyoto University). So these values are this method's, and aren't known to be a real contact's.", "properties": {}}, "notes": ["on this polar face the barrier is rough, as the potential's slope in the semiconductor's middle is followed in a straight line to the face", "every interface is clean and at 0 K; the search lets the outer 3 to 4 Å of each crystal mix, which for a reactive metal can take up most or all of the contact, as that may be only 11 Å thick", "the search is short and can miss the lowest arrangement, and the barriers have no image lowering or band bending", "the k-mesh is shifted to leave out the zone's centre, so states at a band's very edge aren't sampled; a negative barrier means that the Fermi level lies in the band, and its size is rough", "VASP supplied the band edges' small steps from the k-mesh to the true extrema, and the spin–orbit shift", "the search could add or remove outer atoms, so the element that meets the contact needn't be the one that usually ends this face"], "caution": "Some of these results are doubtful; see the notes after them.", "electron_barrier_eV": 0.74, "hole_barrier_eV": 2.17, "hse06_band_gap_eV": 2.91, "interface_energy_J_per_m2": 0.7, "values_are": "means over the cells", "cells_without_a_result": 0, "barrier_standard_error_eV": 0.19, "barrier_standard_error_is": "from the 0.27 eV by which such a contact's cells usually scatter", "chemical_potentials_against_the_elements_eV": {"Si": -0.36, "C": -0.36, "V": 0.0}, "cells": [{"contact_face": "(110)", "contact_strains_percent": [6.0, -1.6], "area_angstrom2": 65.6, "formula": "C69Si72V69", "electron_barrier_eV": 0.67, "hole_barrier_eV": 2.24, "interface_energy_J_per_m2": 0.65, "rough_electron_barrier_at_the_opposite_face_eV": 1.19, "k_mesh": [6, 2, 1], "largest_force_eV_per_angstrom": 0.046, "relaxation_settled": true, "thickest_mixed_layer_angstrom": 2.2, "contact_atoms": 69, "contact_atoms_over_3.6_angstrom_from_the_semiconductors": 33, "structure_from_the_learned_potential": {"lattice_angstrom": [[0.0, 5.329, 0.0], [-12.307, 0.0, 0.0], [-1.912, 0.017, 36.716]], "species": ["V", "V", "V", "V", "V", "V", "V", "V", "V", "V", "Si", "V", "V", "V", "V", "V", "V", "V", "V", "V", "V", "Si", "Si", "Si", "Si", "Si", "Si", "Si", "C", "C", "C", "C", "C", "C", "C", "C", "Si", "Si", "Si", "Si", "Si", "Si", "Si", "Si", "C", "C", "C", "C", "C", "C", "C", "C", "Si", "Si", "Si", "Si", "Si", "Si", "Si", "Si", "C", "C", "C", "C", "C", "C", "C", "C", "Si", "Si", "Si", "Si", "Si", "Si", "Si", "Si", "C", "C", "C", "C", "C", "C", "C", "C", "Si", "Si", "Si", "Si", "Si", "Si", "Si", "Si", "C", "C", "C", "C", "C", "C", "C", "C", "Si", "Si", "Si", "Si", "Si", "Si", "Si", "Si", "C", "C", "C", "C", "C", "C", "C", "C", "Si", "Si", "Si", "Si", "Si", "Si", "Si", "Si", "C", "C", "C", "C", "C", "C", "C", "C", "Si", "Si", "Si", "Si", "Si", "Si", "Si", "Si", "C", "C", "C", "C", "C", "C", "C", "C", "Si", "Si", "Si", "Si", "Si", "Si", "Si", "Si", "V", "V", "V", "V", "V", "C", "V", "V", "V", "V", "C", "C", "C", "C", "V", "V", "V", "V", "V", "V", "V", "V", "V", "V", "V", "V", "V", "V", "V", "V", "V", "V", "V", "V", "V", "V", "V", "V", "V", "V", "V", "V", "V", "V", "V", "V", "V", "V", "V", "V", "V", "V", "V", "V"], "cartesian_positions_angstrom": [[-9.466, 0.059, -16.466], [-12.078, 1.819, -16.453], [-4.6, 2.306, -16.234], [-11.981, 4.441, -16.301], [-9.551, 2.761, -16.292], [-4.613, 4.961, -16.213], [-2.119, 0.72, -16.247], [-7.103, 1.175, -16.224], [-7.094, 3.824, -16.21], [-2.124, 3.407, -16.221], [-10.784, 0.928, -14.68], [-5.751, 2.85, -14.222], [-10.759, 3.565, -14.2], [-3.42, 4.424, -14.162], [-3.266, 1.717, -14.14], [-8.466, 4.721, -14.143], [-0.791, 5.141, -14.139], [-5.985, 0.219, -14.084], [-0.794, 2.471, -14.081], [-8.447, 2.067, -14.058], [-10.495, 0.702, -12.4], [-6.762, 3.758, -12.33], [-2.505, 3.345, -12.302], [-4.574, 0.906, -12.298], [-1.76, 0.871, -12.27], [-7.622, 0.825, -12.218], [-12.108, 3.818, -12.187], [-9.402, 3.513, -12.16], [-6.224, 3.567, -10.463], [-3.008, 3.527, -10.442], [-4.611, 0.903, -10.42], [-1.559, 0.878, -10.386], [-10.76, 0.88, -10.374], [-7.69, 0.885, -10.341], [-12.281, 3.57, -10.324], [-9.249, 3.539, -10.286], [-4.616, 4.422, -9.882], [-12.289, 1.766, -9.789], [-6.16, 1.794, -9.787], [-3.072, 1.774, -9.755], [-1.522, 4.44, -9.733], [-9.249, 1.758, -9.725], [-7.71, 4.44, -9.711], [-10.766, 4.466, -9.697], [-4.614, 4.432, -7.953], [-6.15, 1.785, -7.899], [-0.006, 1.773, -7.883], [-3.081, 1.778, -7.881], [-1.541, 4.442, -7.863], [-7.692, 4.44, -7.847], [-9.229, 1.767, -7.844], [-10.769, 4.444, -7.826], [-6.142, 0.001, -7.262], [-3.088, 5.324, -7.256], [-4.617, 2.672, -7.257], [-1.538, 2.661, -7.238], [-10.774, 2.658, -7.225], [-7.689, 2.66, -7.228], [-0.004, 0.005, -7.221], [-9.23, 5.327, -7.204], [-9.228, -0.002, -5.325], [-10.772, 2.66, -5.336], [-6.147, 5.331, -5.362], [-7.689, 2.662, -5.34], [-3.084, 5.328, -5.359], [-4.616, 2.671, -5.36], [-0.005, 0.001, -5.336], [-1.541, 2.663, -5.347], [-10.771, 4.438, -4.714], [-0.004, 1.776, -4.713], [-7.685, 4.44, -4.718], [-9.23, 1.776, -4.713], [-4.616, 4.442, -4.721], [-6.149, 1.776, -4.722], [-1.544, 4.441, -4.72], [-3.081, 1.776, -4.724], [-10.768, 4.441, -2.831], [0.0, 1.776, -2.831], [-7.692, 4.441, -2.831], [-9.23, 1.776, -2.831], [-4.615, 4.441, -2.831], [-6.153, 1.776, -2.831], [-1.538, 4.441, -2.831], [-3.077, 1.776, -2.831], [0.0, 3.553, -2.204], [-1.538, 0.888, -2.204], [-9.23, 3.553, -2.204], [-10.768, 0.888, -2.204], [-6.153, 3.553, -2.204], [-7.692, 0.888, -2.204], [-3.077, 3.553, -2.204], [-4.615, 0.888, -2.204], [0.0, 3.553, -0.317], [-1.538, 0.888, -0.317], [-9.23, 3.553, -0.317], [-10.768, 0.888, -0.317], [-6.153, 3.553, -0.317], [-7.692, 0.888, -0.317], [-3.077, 3.553, -0.317], [-4.615, 0.888, -0.317], [-9.23, 0.0, 0.314], [-10.768, 2.664, 0.314], [-6.153, 5.329, 0.314], [-7.692, 2.664, 0.314], [-3.077, 5.329, 0.314], [-4.615, 2.664, 0.314], [0.0, 0.0, 0.314], [-1.538, 2.664, 0.314], [-9.23, 0.0, 2.206], [-10.768, 2.664, 2.206], [-6.153, 5.329, 2.206], [-7.692, 2.664, 2.206], [-3.077, 5.329, 2.206], [-4.615, 2.664, 2.206], [0.0, 0.0, 2.206], [-1.538, 2.664, 2.206], [0.0, 3.553, 2.831], [-1.538, 0.888, 2.831], [-9.23, 3.553, 2.831], [-10.768, 0.888, 2.831], [-6.153, 3.553, 2.831], [-7.692, 0.888, 2.831], [-3.077, 3.553, 2.831], [-4.615, 0.888, 2.831], [0.011, 3.536, 4.74], [-1.536, 0.884, 4.722], [-9.228, 3.55, 4.74], [-10.761, 0.877, 4.754], [-6.161, 3.564, 4.717], [-7.697, 0.9, 4.738], [-3.083, 3.553, 4.712], [-4.614, 0.901, 4.72], [-10.762, 4.426, 5.378], [-0.001, 1.753, 5.368], [-7.696, 4.452, 5.336], [-9.234, 1.783, 5.378], [-4.62, 4.452, 5.311], [-6.152, 1.793, 5.324], [-1.537, 4.428, 5.319], [-3.066, 1.784, 5.333], [-4.636, 4.476, 7.185], [-6.15, 1.825, 7.211], [-1.549, 4.411, 7.18], [-3.061, 1.792, 7.225], [-7.696, 4.477, 7.234], [-12.312, 1.724, 7.279], [-10.76, 4.406, 7.313], [-9.246, 1.801, 7.317], [-3.075, 5.332, 7.765], [-6.167, 0.056, 7.773], [-4.596, 2.699, 7.785], [-7.666, 2.714, 7.838], [-9.21, 0.014, 7.886], [-0.035, 5.237, 7.907], [-1.526, 2.664, 7.897], [-10.82, 2.631, 7.927], [-4.768, 4.485, 9.559], [-3.138, 1.773, 9.632], [-6.006, 1.828, 9.692], [-7.596, 4.529, 9.763], [-8.89, 1.959, 9.828], [-10.98, 2.512, 9.851], [-2.563, 4.315, 10.007], [-10.323, 4.584, 10.036], [-0.374, 1.111, 10.101], [-0.362, 3.767, 10.23], [-10.645, 1.248, 10.655], [-5.94, 3.553, 10.768], [-7.446, 0.937, 10.803], [-2.213, 0.671, 10.946], [-4.188, 3.331, 11.918], [-4.019, 0.718, 11.958], [-11.309, 2.771, 12.008], [-6.472, 5.027, 12.056], [-9.043, 1.014, 12.098], [-6.741, 2.335, 12.111], [-1.58, 2.062, 12.187], [-11.435, 0.11, 12.245], [-8.991, 3.794, 12.232], [-1.528, 4.66, 12.287], [-2.882, 5.289, 14.218], [-0.36, 1.013, 14.25], [-2.883, 2.614, 14.168], [-0.33, 3.632, 14.277], [-10.188, 4.658, 14.245], [-7.742, 0.412, 14.268], [-10.202, 2.005, 14.251], [-7.742, 3.076, 14.247], [-5.295, 4.177, 14.162], [-5.308, 1.512, 14.14], [-1.635, 4.464, 16.27], [-11.437, 0.152, 16.278], [-1.618, 1.801, 16.264], [-11.427, 2.811, 16.288], [-8.952, 3.876, 16.32], [-6.508, 4.975, 16.296], [-8.954, 1.215, 16.322], [-6.509, 2.3, 16.292], [-4.09, 3.38, 16.255], [-4.088, 0.718, 16.246], [-0.38, 3.628, 18.321], [-10.162, 4.658, 18.347], [-0.378, 0.966, 18.286], [-10.189, 2.006, 18.386], [-7.735, 3.076, 18.416], [-5.298, 4.2, 18.394], [-7.733, 0.413, 18.418], [-5.296, 1.531, 18.396], [-2.889, 2.604, 18.32], [-2.858, 5.255, 18.355]]}, "structure_relaxed_in_r2scan": {"lattice_angstrom": [[0.0, 5.329, 0.0], [-12.307, 0.0, 0.0], [-1.792, -0.018, 36.586]], "species": ["V", "V", "V", "V", "V", "V", "V", "V", "V", "V", "Si", "V", "V", "V", "V", "V", "V", "V", "V", "V", "V", "Si", "Si", "Si", "Si", "Si", "Si", "Si", "C", "C", "C", "C", "C", "C", "C", "C", "Si", "Si", "Si", "Si", "Si", "Si", "Si", "Si", "C", "C", "C", "C", "C", "C", "C", "C", "Si", "Si", "Si", "Si", "Si", "Si", "Si", "Si", "C", "C", "C", "C", "C", "C", "C", "C", "Si", "Si", "Si", "Si", "Si", "Si", "Si", "Si", "C", "C", "C", "C", "C", "C", "C", "C", "Si", "Si", "Si", "Si", "Si", "Si", "Si", "Si", "C", "C", "C", "C", "C", "C", "C", "C", "Si", "Si", "Si", "Si", "Si", "Si", "Si", "Si", "C", "C", "C", "C", "C", "C", "C", "C", "Si", "Si", "Si", "Si", "Si", "Si", "Si", "Si", "C", "C", "C", "C", "C", "C", "C", "C", "Si", "Si", "Si", "Si", "Si", "Si", "Si", "Si", "C", "C", "C", "C", "C", "C", "C", "C", "Si", "Si", "Si", "Si", "Si", "Si", "Si", "Si", "V", "V", "V", "V", "V", "C", "V", "V", "V", "V", "C", "C", "C", "C", "V", "V", "V", "V", "V", "V", "V", "V", "V", "V", "V", "V", "V", "V", "V", "V", "V", "V", "V", "V", "V", "V", "V", "V", "V", "V", "V", "V", "V", "V", "V", "V", "V", "V", "V", "V", "V", "V", "V", "V"], "cartesian_positions_angstrom": [[-9.469, 0.045, -16.443], [-12.15, 1.842, -16.434], [-4.662, 2.295, -16.196], [-12.036, 4.436, -16.301], [-9.573, 2.76, -16.284], [-4.62, 4.93, -16.172], [-2.182, 0.72, -16.239], [-7.112, 1.144, -16.207], [-7.144, 3.813, -16.148], [-2.166, 3.395, -16.208], [-10.843, 0.96, -14.671], [-5.734, 2.745, -14.138], [-10.778, 3.594, -14.172], [-3.489, 4.436, -14.101], [-3.343, 1.699, -14.096], [-8.427, 4.676, -14.064], [-0.797, 5.158, -14.158], [-5.926, 0.174, -14.057], [-0.817, 2.487, -14.075], [-8.519, 2.022, -14.098], [-10.321, 0.589, -12.442], [-6.61, 3.828, -12.297], [-2.582, 3.286, -12.287], [-4.593, 0.931, -12.25], [-1.759, 0.87, -12.276], [-7.538, 0.882, -12.248], [-12.162, 3.821, -12.2], [-9.358, 3.415, -12.173], [-6.206, 3.583, -10.433], [-3.015, 3.529, -10.429], [-4.608, 0.914, -10.384], [-1.561, 0.879, -10.39], [-10.746, 0.879, -10.392], [-7.676, 0.897, -10.36], [-12.284, 3.578, -10.342], [-9.24, 3.542, -10.304], [-4.607, 4.436, -9.852], [-12.28, 1.766, -9.818], [-6.157, 1.801, -9.772], [-3.063, 1.776, -9.742], [-1.518, 4.443, -9.741], [-9.245, 1.762, -9.742], [-7.709, 4.453, -9.723], [-10.762, 4.47, -9.721], [-4.608, 4.435, -7.927], [-6.147, 1.791, -7.882], [-0.001, 1.774, -7.894], [-3.074, 1.78, -7.864], [-1.536, 4.444, -7.862], [-7.692, 4.446, -7.849], [-9.222, 1.768, -7.848], [-10.763, 4.442, -7.836], [-6.142, 0.004, -7.26], [-3.078, 5.327, -7.252], [-4.611, 2.673, -7.25], [-1.528, 2.663, -7.244], [-10.769, 2.66, -7.24], [-7.69, 2.665, -7.233], [0.004, 0.007, -7.235], [-9.23, 5.33, -7.215], [-9.227, -0.001, -5.328], [-10.769, 2.661, -5.341], [-6.145, 5.332, -5.357], [-7.688, 2.665, -5.34], [-3.08, 5.329, -5.353], [-4.613, 2.671, -5.351], [-0.001, 0.003, -5.34], [-1.536, 2.664, -5.346], [-10.77, 4.439, -4.719], [0.0, 1.776, -4.718], [-7.686, 4.442, -4.721], [-9.229, 1.776, -4.718], [-4.613, 4.443, -4.723], [-6.149, 1.778, -4.724], [-1.539, 4.441, -4.724], [-3.076, 1.778, -4.726], [-10.768, 4.441, -2.831], [0.0, 1.776, -2.831], [-7.692, 4.441, -2.831], [-9.23, 1.776, -2.831], [-4.615, 4.441, -2.831], [-6.153, 1.776, -2.831], [-1.538, 4.441, -2.831], [-3.077, 1.776, -2.831], [0.0, 3.553, -2.204], [-1.538, 0.888, -2.204], [-9.23, 3.553, -2.204], [-10.768, 0.888, -2.204], [-6.153, 3.553, -2.204], [-7.692, 0.888, -2.204], [-3.077, 3.553, -2.204], [-4.615, 0.888, -2.204], [0.0, 3.553, -0.317], [-1.538, 0.888, -0.317], [-9.23, 3.553, -0.317], [-10.768, 0.888, -0.317], [-6.153, 3.553, -0.317], [-7.692, 0.888, -0.317], [-3.077, 3.553, -0.317], [-4.615, 0.888, -0.317], [-9.23, 0.0, 0.314], [-10.768, 2.664, 0.314], [-6.153, 5.329, 0.314], [-7.692, 2.664, 0.314], [-3.077, 5.329, 0.314], [-4.615, 2.664, 0.314], [0.0, 0.0, 0.314], [-1.538, 2.664, 0.314], [-9.23, 0.0, 2.206], [-10.768, 2.664, 2.206], [-6.153, 5.329, 2.206], [-7.692, 2.664, 2.206], [-3.077, 5.329, 2.206], [-4.615, 2.664, 2.206], [0.0, 0.0, 2.206], [-1.538, 2.664, 2.206], [0.0, 3.553, 2.831], [-1.538, 0.888, 2.831], [-9.23, 3.553, 2.831], [-10.768, 0.888, 2.831], [-6.153, 3.553, 2.831], [-7.692, 0.888, 2.831], [-3.077, 3.553, 2.831], [-4.615, 0.888, 2.831], [0.009, 3.542, 4.719], [-1.539, 0.891, 4.712], [-9.235, 3.55, 4.733], [-10.766, 0.877, 4.74], [-6.159, 3.563, 4.712], [-7.697, 0.899, 4.728], [-3.087, 3.552, 4.711], [-4.614, 0.9, 4.724], [-10.772, 4.431, 5.382], [-0.002, 1.763, 5.362], [-7.699, 4.449, 5.329], [-9.239, 1.779, 5.373], [-4.622, 4.451, 5.328], [-6.155, 1.792, 5.328], [-1.537, 4.434, 5.306], [-3.066, 1.783, 5.353], [-4.639, 4.475, 7.199], [-6.161, 1.821, 7.207], [-1.539, 4.424, 7.143], [-3.058, 1.788, 7.249], [-7.702, 4.469, 7.205], [-12.307, 1.751, 7.252], [-10.78, 4.414, 7.306], [-9.246, 1.782, 7.292], [-3.052, 5.309, 7.811], [-6.184, 0.052, 7.793], [-4.602, 2.691, 7.816], [-7.684, 2.709, 7.863], [-9.214, -0.008, 7.915], [-0.059, 5.27, 7.936], [-1.514, 2.693, 7.918], [-10.813, 2.63, 7.931], [-4.769, 4.471, 9.569], [-3.131, 1.79, 9.651], [-6.055, 1.835, 9.702], [-7.578, 4.523, 9.832], [-8.909, 1.999, 9.92], [-10.997, 2.485, 9.89], [-2.578, 4.334, 10.082], [-10.274, 4.549, 10.151], [-0.385, 0.998, 10.256], [-0.413, 3.676, 10.24], [-10.652, 1.232, 10.711], [-5.944, 3.541, 10.817], [-7.46, 0.934, 10.879], [-2.235, 0.695, 11.007], [-4.205, 3.307, 11.928], [-4.049, 0.704, 11.98], [-11.356, 2.778, 12.098], [-6.47, 5.034, 12.101], [-9.067, 1.056, 12.167], [-6.759, 2.343, 12.154], [-1.641, 2.11, 12.236], [-11.442, 0.103, 12.304], [-8.968, 3.802, 12.226], [-1.573, 4.695, 12.373], [-2.931, 5.294, 14.25], [-0.383, 1.027, 14.275], [-2.897, 2.635, 14.22], [-0.341, 3.65, 14.292], [-10.204, 4.689, 14.291], [-7.748, 0.437, 14.324], [-10.222, 2.043, 14.285], [-7.762, 3.108, 14.289], [-5.307, 4.16, 14.185], [-5.325, 1.512, 14.18], [-1.616, 4.448, 16.236], [-11.444, 0.161, 16.264], [-1.592, 1.783, 16.242], [-11.437, 2.817, 16.262], [-8.957, 3.902, 16.313], [-6.504, 4.973, 16.304], [-8.934, 1.237, 16.305], [-6.493, 2.295, 16.274], [-4.08, 3.363, 16.211], [-4.063, 0.7, 16.21], [-0.336, 3.606, 18.273], [-10.116, 4.644, 18.296], [-0.329, 0.935, 18.217], [-10.134, 1.984, 18.313], [-7.677, 3.062, 18.397], [-5.248, 4.149, 18.361], [-7.678, 0.4, 18.383], [-5.254, 1.483, 18.337], [-2.844, 2.57, 18.237], [-2.814, 5.225, 18.263]]}}, {"contact_face": "(110)", "contact_strains_percent": [5.3, 3.2], "area_angstrom2": 41.0, "formula": "C44Si45V42", "electron_barrier_eV": 0.81, "hole_barrier_eV": 2.1, "interface_energy_J_per_m2": 0.75, "rough_electron_barrier_at_the_opposite_face_eV": 1.44, "k_mesh": [6, 4, 1], "largest_force_eV_per_angstrom": 0.084, "relaxation_settled": true, "thickest_mixed_layer_angstrom": 2.1, "contact_atoms": 42, "contact_atoms_over_3.6_angstrom_from_the_semiconductors": 18, "structure_from_the_learned_potential": {"lattice_angstrom": [[0.0, 5.329, 0.0], [-7.692, -2.664, 0.0], [-1.416, -2.07, 36.755]], "species": ["V", "V", "V", "V", "V", "V", "Si", "V", "V", "V", "V", "V", "V", "Si", "Si", "Si", "Si", "C", "C", "C", "C", "C", "Si", "Si", "Si", "Si", "Si", "C", "C", "C", "C", "C", "Si", "Si", "Si", "Si", "Si", "C", "C", "C", "C", "C", "Si", "Si", "Si", "Si", "Si", "C", "C", "C", "C", "C", "Si", "Si", "Si", "Si", "Si", "C", "C", "C", "C", "C", "Si", "Si", "Si", "Si", "Si", "C", "C", "C", "C", "C", "Si", "Si", "Si", "Si", "Si", "C", "C", "C", "C", "C", "Si", "Si", "Si", "Si", "Si", "C", "C", "C", "C", "C", "Si", "Si", "Si", "Si", "Si", "C", "V", "V", "C", "V", "V", "V", "V", "C", "C", "V", "V", "V", "V", "V", "V", "V", "V", "V", "V", "V", "V", "V", "V", "V", "V", "V", "V", "V", "V", "V", "V", "V", "V"], "cartesian_positions_angstrom": [[-0.216, 3.539, -13.809], [-2.952, 0.098, -13.793], [-2.851, 2.722, -13.651], [-0.302, 0.91, -13.652], [-5.413, 1.808, -13.622], [-5.437, -0.864, -13.606], [-1.607, 4.487, -12.048], [-1.572, 1.81, -11.649], [-4.032, 3.467, -11.598], [-6.749, 0.14, -11.565], [-6.818, 2.824, -11.555], [-4.125, 0.846, -11.533], [-0.919, 4.084, -9.854], [-5.056, -0.818, -9.773], [-5.772, 1.673, -9.762], [-2.951, 2.126, -9.705], [-0.122, 1.555, -9.684], [-4.674, -0.883, -7.893], [-1.525, 4.431, -7.895], [-6.12, 1.76, -7.874], [-3.072, 1.809, -7.849], [-0.015, 1.758, -7.808], [-3.07, -0.007, -7.325], [-0.004, 5.305, -7.24], [-1.541, 2.684, -7.211], [-4.614, 2.678, -7.224], [-6.169, -0.002, -7.206], [-6.157, 0.001, -5.331], [-3.084, -0.002, -5.387], [-4.617, 2.67, -5.342], [0.007, -0.01, -5.343], [-1.538, 2.664, -5.328], [-0.001, 1.771, -4.713], [-4.611, -0.883, -4.72], [-6.152, 1.777, -4.71], [-1.545, 4.443, -4.726], [-3.077, 1.77, -4.724], [0.0, 1.776, -2.831], [-4.615, -0.888, -2.831], [-6.153, 1.776, -2.831], [-1.538, 4.441, -2.831], [-3.077, 1.776, -2.831], [-1.538, 0.888, -2.204], [-6.153, -1.776, -2.204], [0.0, 3.553, -2.204], [-3.077, 3.553, -2.204], [-4.615, 0.888, -2.204], [-1.538, 0.888, -0.317], [-6.153, -1.776, -0.317], [0.0, 3.553, -0.317], [-3.077, 3.553, -0.317], [-4.615, 0.888, -0.317], [-6.153, 0.0, 0.314], [-3.077, 0.0, 0.314], [-4.615, 2.664, 0.314], [0.0, 0.0, 0.314], [-1.538, 2.664, 0.314], [-6.153, 0.0, 2.206], [-3.077, 0.0, 2.206], [-4.615, 2.664, 2.206], [0.0, 0.0, 2.206], [-1.538, 2.664, 2.206], [-1.538, 0.888, 2.831], [-6.153, -1.776, 2.831], [0.0, 3.553, 2.831], [-3.077, 3.553, 2.831], [-4.615, 0.888, 2.831], [-1.541, 0.888, 4.726], [-6.155, -1.772, 4.723], [-0.0, 3.554, 4.723], [-3.074, 3.55, 4.722], [-4.614, 0.888, 4.725], [-0.006, 1.779, 5.347], [-4.61, -0.892, 5.342], [-6.152, 1.781, 5.339], [-1.539, 4.44, 5.344], [-3.078, 1.776, 5.352], [-6.154, 1.785, 7.229], [-4.602, -0.898, 7.236], [-1.538, 4.443, 7.243], [-0.011, 1.783, 7.248], [-3.08, 1.776, 7.26], [-6.138, 0.004, 7.825], [-3.071, -0.004, 7.867], [-7.692, 2.662, 7.86], [-4.626, 2.66, 7.878], [-1.551, 2.682, 7.881], [-6.12, -0.003, 9.68], [-7.69, -2.655, 9.766], [-3.057, -0.01, 9.787], [-4.638, 2.649, 9.795], [-1.55, 2.705, 9.813], [-7.645, -0.858, 10.298], [-3.099, 1.762, 10.363], [-4.602, -0.895, 10.399], [-6.185, 1.723, 10.426], [-1.51, 4.513, 10.452], [-7.616, -0.404, 12.061], [-4.676, 2.454, 12.294], [-1.856, 2.737, 12.302], [-1.357, 4.62, 12.483], [-5.706, -0.552, 12.629], [-3.128, 0.279, 12.586], [-7.048, 1.359, 12.961], [-0.401, 0.861, 13.28], [-3.254, 2.1, 13.669], [-6.127, -2.128, 13.775], [-1.764, 4.248, 14.737], [-4.36, 3.429, 14.799], [-4.373, 0.726, 14.797], [-1.851, 1.586, 15.008], [-6.759, -0.348, 15.101], [-6.934, 2.277, 15.353], [-0.511, 3.302, 17.034], [-5.48, 1.482, 17.054], [-3.027, 2.449, 16.983], [-0.517, 0.668, 17.095], [-5.537, -1.136, 17.05], [-3.017, -0.243, 16.923], [-6.846, -0.244, 19.057], [-4.265, 0.649, 19.007], [-1.736, 1.531, 19.007], [-6.863, 2.397, 19.039], [-4.275, 3.322, 19.011], [-1.744, 4.19, 19.021], [-5.594, -1.127, 21.038], [-3.0, -0.255, 21.052], [-0.405, 0.617, 21.041], [-5.577, 1.525, 21.07], [-2.997, 2.411, 21.016], [-0.423, 3.301, 21.077]]}, "structure_relaxed_in_r2scan": {"lattice_angstrom": [[0.0, 5.329, 0.0], [-7.692, -2.664, 0.0], [-1.33, -2.091, 36.576]], "species": ["V", "V", "V", "V", "V", "V", "Si", "V", "V", "V", "V", "V", "V", "Si", "Si", "Si", "Si", "C", "C", "C", "C", "C", "Si", "Si", "Si", "Si", "Si", "C", "C", "C", "C", "C", "Si", "Si", "Si", "Si", "Si", "C", "C", "C", "C", "C", "Si", "Si", "Si", "Si", "Si", "C", "C", "C", "C", "C", "Si", "Si", "Si", "Si", "Si", "C", "C", "C", "C", "C", "Si", "Si", "Si", "Si", "Si", "C", "C", "C", "C", "C", "Si", "Si", "Si", "Si", "Si", "C", "C", "C", "C", "C", "Si", "Si", "Si", "Si", "Si", "C", "C", "C", "C", "C", "Si", "Si", "Si", "Si", "Si", "C", "V", "V", "C", "V", "V", "V", "V", "C", "C", "V", "V", "V", "V", "V", "V", "V", "V", "V", "V", "V", "V", "V", "V", "V", "V", "V", "V", "V", "V", "V", "V", "V", "V"], "cartesian_positions_angstrom": [[-0.278, 3.572, -13.728], [-3.036, 0.145, -13.794], [-2.914, 2.755, -13.677], [-0.354, 0.932, -13.651], [-5.474, 1.81, -13.609], [-5.511, -0.854, -13.563], [-1.744, 4.6, -12.013], [-1.611, 1.931, -11.609], [-4.059, 3.432, -11.596], [-6.716, 0.109, -11.515], [-6.93, 2.834, -11.554], [-4.135, 0.802, -11.539], [-0.844, 4.099, -9.918], [-4.97, -0.806, -9.756], [-5.788, 1.698, -9.775], [-3.022, 1.984, -9.697], [-0.117, 1.569, -9.68], [-4.661, -0.881, -7.883], [-1.507, 4.428, -7.907], [-6.11, 1.764, -7.879], [-3.071, 1.808, -7.844], [-0.006, 1.759, -7.811], [-3.054, -0.011, -7.32], [-0.001, 5.306, -7.247], [-1.533, 2.687, -7.224], [-4.61, 2.676, -7.22], [-6.159, 0.001, -7.213], [-6.154, 0.004, -5.329], [-3.075, -0.004, -5.382], [-4.614, 2.67, -5.335], [0.012, -0.01, -5.341], [-1.534, 2.661, -5.331], [0.002, 1.77, -4.719], [-4.607, -0.882, -4.724], [-6.151, 1.778, -4.713], [-1.538, 4.439, -4.728], [-3.073, 1.77, -4.729], [0.0, 1.776, -2.831], [-4.615, -0.888, -2.831], [-6.153, 1.776, -2.831], [-1.538, 4.441, -2.831], [-3.077, 1.776, -2.831], [-1.538, 0.888, -2.204], [-6.153, -1.776, -2.204], [0.0, 3.553, -2.204], [-3.077, 3.553, -2.204], [-4.615, 0.888, -2.204], [-1.538, 0.888, -0.317], [-6.153, -1.776, -0.317], [0.0, 3.553, -0.317], [-3.077, 3.553, -0.317], [-4.615, 0.888, -0.317], [-6.153, 0.0, 0.314], [-3.077, 0.0, 0.314], [-4.615, 2.664, 0.314], [0.0, 0.0, 0.314], [-1.538, 2.664, 0.314], [-6.153, 0.0, 2.206], [-3.077, 0.0, 2.206], [-4.615, 2.664, 2.206], [0.0, 0.0, 2.206], [-1.538, 2.664, 2.206], [-1.538, 0.888, 2.831], [-6.153, -1.776, 2.831], [0.0, 3.553, 2.831], [-3.077, 3.553, 2.831], [-4.615, 0.888, 2.831], [-1.543, 0.886, 4.724], [-6.156, -1.773, 4.721], [0.0, 3.553, 4.722], [-3.074, 3.548, 4.721], [-4.615, 0.886, 4.726], [-0.008, 1.777, 5.349], [-4.61, -0.895, 5.344], [-6.154, 1.782, 5.343], [-1.538, 4.438, 5.346], [-3.079, 1.775, 5.355], [-6.156, 1.785, 7.228], [-4.604, -0.902, 7.232], [-1.54, 4.438, 7.235], [-0.013, 1.778, 7.242], [-3.084, 1.773, 7.259], [-6.139, 0.001, 7.825], [-3.072, -0.011, 7.872], [-7.697, 2.66, 7.871], [-4.627, 2.657, 7.894], [-1.553, 2.678, 7.882], [-6.124, -0.0, 9.667], [-7.697, -2.654, 9.773], [-3.057, -0.024, 9.769], [-4.636, 2.644, 9.809], [-1.551, 2.695, 9.805], [-7.646, -0.852, 10.303], [-3.098, 1.742, 10.389], [-4.608, -0.882, 10.44], [-6.193, 1.715, 10.434], [-1.519, 4.5, 10.462], [-7.594, -0.394, 12.056], [-4.687, 2.436, 12.304], [-1.922, 2.733, 12.393], [-1.36, 4.615, 12.486], [-5.688, -0.585, 12.7], [-3.147, 0.27, 12.66], [-7.058, 1.319, 12.984], [-0.409, 0.877, 13.241], [-3.294, 2.085, 13.704], [-6.155, -2.144, 13.798], [-1.713, 4.29, 14.751], [-4.354, 3.449, 14.817], [-4.388, 0.726, 14.835], [-1.839, 1.637, 15.01], [-6.782, -0.35, 15.121], [-6.908, 2.275, 15.397], [-0.508, 3.343, 17.03], [-5.46, 1.484, 17.086], [-3.002, 2.461, 16.94], [-0.543, 0.71, 17.103], [-5.504, -1.126, 17.035], [-3.014, -0.224, 16.883], [-6.838, -0.235, 19.004], [-4.246, 0.667, 18.919], [-1.716, 1.537, 18.943], [-6.861, 2.407, 19.008], [-4.261, 3.334, 18.934], [-1.716, 4.198, 18.954], [-5.589, -1.115, 20.925], [-2.966, -0.247, 20.919], [-0.382, 0.62, 20.961], [-5.578, 1.529, 20.961], [-2.971, 2.418, 20.89], [-0.395, 3.303, 20.994]]}}], "notes_on_the_results": {"notes": ["the chemical potentials given are in the middle of the range that the two crystals allow; the search could add or remove atoms at those, as if from a reservoir, and the interface energy includes what that gained; had the two crystals been their only source, with pure elements left over, the same cells would give about 0.8 J/m², or less if those elements reacted in turn", "in all of its cells the two crystals have mixed, so the interface isn't abrupt: the barrier there is that of the mixed layer found, and not of the contact's own crystal and face, and the interface energy includes the heat of that reaction, as far as this thin cell and short search let it go"]}, "run_times": ["structure search with the learned potential PET-MAD, 4 runs (131 to 210 atoms): 768 to 1,267 s each on 16 vCPUs (AMD EPYC).", "r²SCAN relaxation in our DFT code, 2 runs (131 to 210 atoms): 221 to 520 s each on 16 vCPUs (AMD EPYC).", "r²SCAN single point in our DFT code (210 atoms): 2,110 s on 16 vCPUs (Intel Xeon).", "r²SCAN single point in our DFT code (131 atoms): 105 s on 16 vCPUs (Intel Xeon)."]}